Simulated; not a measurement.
{"formula": "CaIrF6", "space_group": "R-3", "property": "band gap", "method": {"name": "HSE06, without phonons or spin–orbit coupling", "program": "The DFT code (and the DFT code for the ground state's spin–orbit coupling)", "known_error": "In our one test on a magnet of a 4d or 5d metal HSE06's gap was about 2 eV wider than the measured one, and in 44 magnetic insulators of 3d metals it missed by 0.7 eV on average."}, "notes": ["The least direct gap is taken within one spin.", "Spin–orbit coupling, which is left out, may change this gap.", "An atomic sphere holds only a third to three quarters of a 4d or 5d ion's spin.", "Coordinates of k are in the reciprocal axes of the conventional cell.", "The remaining notes are on the crystal's structure and ground state.", "The magnetic orders were compared without spin–orbit coupling, which is strong on Ir, and can change which is lowest.", "r²SCAN can choose the wrong magnetic order, or give one to a crystal that really has none."], "caution": "The crystal's structure or ground state is in some doubt; see the notes after the results.", "structure": {"cell": {"a": 5.29, "c": 14.804}, "sites": [["Ca", "3a", 0, 0, 0], ["Ir", "3b", 0, 0, 0.5], ["F", "18f", 0.0325, 0.3752, 0.2441]], "relaxed_in": "r²SCAN", "starting_structure": "a calculated one, made by putting other elements into a structure from the Materials Project or the Crystallography Open Database and relaxing it with the learned potential PET-OMat"}, "values": {"band_gap_eV": 2.1, "gap_type": "indirect", "valence_top_at": "zone-boundary point k = (0, 0, 1.5)", "conduction_bottom_at": "Γ", "least_direct_gap_eV": 2.2, "least_direct_gap_at": "zone-boundary point k = (0.5, 0, 0.5)", "band_gap_with_spin_orbit_eV": null, "sizes_of_the_largest_moments_within_atomic_spheres_μB": {"Ir": 0.55}}, "ground_state": {"method": "r²SCAN", "program": "The DFT code, and the DFT code for spin–orbit coupling, in r²SCAN's locally collinear form", "energy_above_hull_meV_per_atom": 0, "band_gap_eV": 0.47, "band_gap_with_spin_orbit_eV": 0.7, "magnetic_order": "ferromagnetic", "kind_of_order_is_decided_in_this_method": false}, "notes_on_the_results": {"notes": ["Both edges belong to the minority spin.", "HSE06 with spin–orbit coupling isn't set up here for magnets. The change that the coupling makes in r²SCAN would leave a gap of 2.33 eV, but what it does to this partly filled shell there needn't hold in HSE06.", "The remaining notes are on the crystal's structure and ground state.", "The magnetic order is undecided, since the lowest states are too close to rank with confidence.", "The gap depends on the order: in r²SCAN and on the same k-points, another state, with opposed spins and no net moment, has a gap that is 0.09 eV wider.", "Spin–orbit coupling takes the ground state's largest spin moment from 0.53 to 0.09 μB.", "The two runs' gaps are 0.73 eV with the coupling and 0.49 eV without it, and the gap that is given adds that change to the ground state's own.", "With spin–orbit coupling, Ir's spin density can point many ways within each atom, and r²SCAN has no unique form for that. The run with it takes the locally collinear form, which follows the spin's direction at each point. The gap and Ir's spin can depend strongly on that choice, and on the code. The projected form, which is the DFT code's default and takes only the spin along one axis, tends to give narrower gaps, and the multicollinear form wider ones. None is known to be the most accurate."]}, "run_times": {"this_property": ["HSE06 single point with band energies (8 atoms, 4×4×4 k-mesh, bands at 1 k-point, spin-polarised): 35 s on 16 vCPUs (Intel Xeon)."]}}